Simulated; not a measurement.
{"material": "amorphous Zn₄₉Mg₂₆Al₁₈Ga₇ oxide", "nominal_atomic_percent": {"Al": 8.47, "Ga": 3.29, "Mg": 12.24, "O": 52.94, "Zn": 23.06}, "how_its_cells_were_made": "The learned potential PET-MAD-S 1.6 cooled 6 melts of about 101 atoms (starting temperature 3000 to 3400 K) at 67 to 210 K/ps, with its pressure corrected to DFT's, to 45% of their starting temperature, and then to 300 K in a few ps. VASP, in r²SCAN+rVV10 without spin, then relaxed each glass's atoms and volume at 0 K. Springs kept the hot anions from pairing. So fast a quench leaves more disorder than a real glass has, and the composition may really crystallise or unmix.", "cell": "Number 4 of 6. One cell's values scatter about the glass's.", "atoms_in_the_cell": {"Al": 8, "Ga": 4, "Mg": 12, "O": 53, "Zn": 23}, "structure": {"method": "A learned potential's quench, last relaxed in r²SCAN+rVV10 by our DFT code.", "cubic_cell_side_angstrom": 10.534, "positions_angstrom": {"Al": [[3.35, 6.25, 1.32], [1.46, 4.52, 0.31], [9.27, 8.05, 3.64], [8.95, 4.38, 7.12], [7.02, 2.61, 0.84], [6.59, 5.31, 5.39], [4.31, 3.65, 10.3], [9.11, 4.96, 0.4]], "Ga": [[6.96, 0.57, 6.1], [8.42, 7.75, 9.99], [1.88, 1.73, 0.22], [7.88, 1.5, 3.55]], "Mg": [[6.93, 9.75, 1.92], [6.53, 8.64, 4.73], [1.14, 10.41, 2.98], [10.36, 8.98, 8.49], [6.66, 7.86, 7.5], [10.37, 2.7, 4.96], [4.15, 5.44, 7.73], [1.52, 3.42, 7.73], [3.97, 6.13, 4.43], [3.96, 8.84, 2.43], [6.48, 5.14, 9.4], [4.66, 10.37, 7.34]], "O": [[9.16, 2.87, 3.41], [8.53, 8.14, 8.18], [7.02, 6.93, 5.85], [7.74, 4.06, 8.32], [2.76, 8.11, 0.96], [10.21, 3.12, 6.98], [6.52, 0.2, 4.15], [0.7, 0.96, 4.54], [9.99, 8.62, 10.47], [1.09, 4.21, 4.48], [6.17, 9.46, 6.53], [5.88, 4.04, 0.57], [7.88, 6.09, 10.37], [4.8, 9.64, 9.19], [8.3, 0.61, 1.89], [8.03, 4.35, 5.62], [2.59, 2.18, 6.73], [7.63, 8.21, 2.96], [1.35, 3.33, 1.65], [2.9, 9.98, 3.61], [7.71, 0.83, 7.94], [1.49, 8.03, 8.56], [3.77, 5.1, 2.75], [6.59, 5.26, 3.59], [3.2, 5.03, 10.52], [3.8, 2.35, 4.08], [1.56, 6.0, 1.6], [5.51, 1.62, 6.73], [8.54, 1.28, 5.39], [0.07, 0.08, 7.49], [10.02, 5.82, 7.1], [5.0, 7.0, 1.17], [0.07, 5.32, 10.04], [8.64, 3.25, 0.52], [4.89, 7.81, 3.89], [6.46, 2.41, 2.55], [9.73, 6.51, 4.34], [1.44, 3.11, 9.63], [0.64, 0.83, 1.31], [6.34, 1.55, 10.14], [7.12, 8.94, 0.06], [5.51, 6.7, 8.57], [2.29, 6.92, 4.9], [2.22, 5.21, 7.48], [3.02, 10.02, 6.42], [5.07, 10.26, 1.73], [9.0, 8.9, 5.18], [4.89, 3.85, 8.66], [3.69, 2.21, 0.57], [4.89, 4.92, 5.85], [9.41, 5.43, 2.02], [2.36, 0.32, 9.59], [10.49, 8.84, 2.63]], "Zn": [[4.57, 0.55, 0.03], [9.39, 1.56, 7.65], [10.04, 10.41, 5.58], [4.91, 1.03, 3.18], [9.02, 7.19, 6.19], [1.95, 0.55, 7.7], [6.28, 6.88, 2.57], [0.9, 6.24, 8.52], [2.49, 3.56, 3.23], [1.17, 5.68, 5.83], [10.07, 2.52, 1.75], [2.7, 8.95, 9.69], [4.27, 2.96, 6.0], [8.57, 4.78, 3.63], [2.83, 8.67, 5.13], [7.01, 10.41, 9.4], [5.41, 4.06, 2.58], [0.8, 7.73, 1.14], [5.34, 7.95, 10.09], [0.51, 5.56, 3.16], [6.44, 2.56, 8.26], [9.69, 10.09, 1.16], [2.62, 0.98, 5.06]]}}, "density": {"method": "The volume that VASP's r²SCAN+rVV10 gave after the learned potential's quench.", "known_error": "It was 4% from the measured density (root mean square) in 45 oxide glasses and dense films.", "g_per_cm3": 4.46}, "thermal_conductivity": {"method": "Calculated by the harmonic theory of Allen and Feldman, in r²SCAN+rVV10 without spin, by our plane-wave PAW DFT code. That relaxed the cell's atoms again at its volume, to 0.003 eV/Å, and found its force constants by perturbation theory, at 500 eV and Γ. They were interpolated to 4×4×4 wavevectors, with the long-ranged forces of the Born charges. A mode's diffusivity sums its couplings to the others by the heat flux, and we gave that sum's delta function a Gaussian's standard deviation of 1.2 meV, which is four spacings of the lower half of the modes. The modes have Bose–Einstein statistics, and the structure is frozen at every temperature. Anharmonicity, the long free paths of sound waves, any electrons' heat and a film's interfaces are left out.", "known_error": "It usually reads low, and it failed its check on films. For about 55 bulk oxide glasses at room temperature, it gave a median 0.8 of the measured value, and 0.65 to 1.1 for eight in ten. About a quarter of those were measured as diffusivities, which we multiplied by our own heat capacities. For 19 oxide and nitride films the median was 0.8 too, but that range was 0.5 to 1.6, and it predicted the changes between one laboratory's films no better than assuming none. In–Zn and In–Ga–Zn oxides read 0.45 to 0.75, and no oxide of Hf or Zr could be checked. Other temperatures are nearly unchecked, and the cold values can be much lower still, as Si₃N₄'s was at 100 K.", "at_300_k_w_per_m_k": 0.936, "along_x_y_and_z_at_300_k_w_per_m_k": [1.01, 0.931, 0.87], "by_temperature_w_per_m_k": {"100 K": 0.484, "150 K": 0.665, "200 K": 0.79, "250 K": 0.876, "300 K": 0.936, "400 K": 1.01, "500 K": 1.05, "600 K": 1.07}}, "dielectric_response": {"method": "Perturbation theory in r²SCAN+rVV10 by our DFT code, on a shifted 2×2×2 mesh, with the ions' part from the harmonic modes at Γ. One soft mode can dominate that part in a cell.", "known_error": "These weren't themselves checked against measurements. In 356 oxide cells both constants were a median 2% above those of a method in VASP, whose static constant erred by about 25% against measured oxides. That one was 1.6 to 1.8 times too high for five of nine films with much La or Zr, and only 0.4 to 0.6 of the four highest measured constants, those of Nb₂O₅, SrTa₂O₆, LaLuO₃ and a bismuth borate.", "electronic_dielectric_constant": 3.45, "static_dielectric_constant": 20.8, "mean_born_charges_e": {"Al": 2.68, "Ga": 2.8, "Mg": 1.96, "O": -1.95, "Zn": 2.04}}, "notes_on_the_results": {"remarks": ["1 of the 6 melts showed Bragg peaks at first, and ended amorphous only when cooled again, faster."]}, "run_times": ["r²SCAN+rVV10 relaxation, perturbation theory with a field and Allen–Feldman sums in our DFT code (100 atoms): 516 s on 16 vCPUs (AMD EPYC)."]}